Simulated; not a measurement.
{"formula": "La2FeN3", "space_group": "C2/c", "property": "magnetic ordering temperature, exchange couplings and magnons", "method": {"name": "r²SCAN linear response, with a classical Monte Carlo", "program": "The DFT code and UppASD 6.0.2", "known_error": "On insulators it came within a fifth of the measured ordering temperature for 10 of 16 in our first test, but within a quarter for only 3 of 11 in a second, where it gave 0.5 to 5 times the measured one."}, "notes": ["These values belong to the calculated collinear order, which may well not be the real one, and another order would have others.", "The spins are turned slightly, with all the electrons free to relax, and the energy is mapped on E = −Σ J e·e over pairs of unit vectors, so a positive J favours parallel spins.", "The response is on a k-mesh of 108 points, with 252 empty bands and a smearing of 0.05 eV.", "The model leaves out anisotropy, which can hold a collinear order against a small gain.", "The Curie–Weiss temperature is much rougher than an ordering temperature, and can have the wrong sign where couplings compete.", "A coupling's neighbours are the number of such pairs that an atom of its first site has, on average.", "With the same couplings, quantum spins S would have mean-field and Curie–Weiss temperatures (S + 1)/S times as large as these classical ones.", "For Cr, Mn, Fe and Ni, r²SCAN's couplings are about 1.1 to 1.7 times too strong (judging by Alaei et al., arXiv:2504.15764). Classical spins order too low, which partly hides that in the temperature.", "An element's sites are numbered as they come in the structure.", "The remaining notes are on the crystal's structure and ground state.", "r²SCAN can choose the wrong magnetic order, or give one to a crystal that really has none."], "caution": "Some of these results are doubtful; see the notes after them.", "structure": {"cell": {"a": 5.531, "b": 10.993, "c": 12.009, "beta": 93.23}, "sites": [["La", "8f", 0.236, 0.2049, 0.3489], ["La", "8f", 0.241, 0.1047, 0.9283], ["Fe", "8f", 0.2236, 0.5002, 0.8309], ["N", "4e", 0, 0.3972, 0.25], ["N", "4e", 0, 1.0024, 0.25], ["N", "8f", 0.1851, 0.3241, 0.8693], ["N", "8f", 0.2272, 0.0988, 0.5355]], "relaxed_in": "r²SCAN", "starting_structure": "a calculated one from the Alexandria database"}, "values": {"neel_temperature_K": 320, "mean_field_temperature_K": 1620, "curie_weiss_temperature_K": -1640, "model_keeps_the_order": false, "magnon_bandwidth_meV": null, "mean_spins_with_what_they_induce_μB": {"Fe": 3.97}, "chief_couplings": [{"pair": "Fe–Fe", "distance_Å": 3.06, "neighbours": 1, "spins": "opposed", "J_meV": -147.5}, {"pair": "Fe–Fe", "distance_Å": 3.71, "neighbours": 1, "spins": "opposed", "J_meV": -254.8}, {"pair": "Fe–Fe", "distance_Å": 6.15, "neighbours": 2, "spins": "parallel", "J_meV": -2.6}, {"pair": "Fe–Fe", "distance_Å": 6.15, "neighbours": 2, "spins": "parallel", "J_meV": -0.2}, {"pair": "Fe–Fe", "distance_Å": 6.83, "neighbours": 1, "spins": "opposed", "J_meV": -9.8}, {"pair": "Fe–Fe", "distance_Å": 6.83, "neighbours": 1, "spins": "opposed", "J_meV": -0.1}]}, "ground_state": {"method": "r²SCAN", "program": "dft", "energy_above_hull_meV_per_atom": 0, "magnetic_order": "antiferromagnetic"}, "notes_on_the_results": {"notes": ["In this calculation it is an insulator. The moment on N4 (0.13 μB) counts as induced, and not as a spin.", "All of one atom's couplings add up to: Fe +415 meV. In such a sum each counts as positive where it favours this order. The model fades them out between 7 and 14 Å, and each sum is of the faded ones, though the chief couplings are given whole. In the model, parallel spins lie 419 meV per spin above this order, with the structure held.", "Cooled in UppASD, the model ends in a spiral or canted state, 1.5 meV per spin below this order. That gain is 0.7% of the cooled state's energy. In that state the Fe–Fe pairs at 6.15 Å that are parallel in this order have a mean cosine of −0.14, and the Fe–Fe pairs at 6.83 Å that are opposed in this order have a mean cosine of +0.02.", "In a classical Monte Carlo (UppASD) the cooled state orders at 320 K, against 1620 K in mean field. That state isn't the collinear order that was calculated, but is nearly level with it and has no net moment either, so its temperatures are taken for the crystal's.", "The remaining notes are on the crystal's structure and ground state.", "Without a U, the gap in r²SCAN of a compound with moments on an open d shell can be several times too narrow."]}, "run_times": {"this_property": ["r²SCAN single point (24 atoms, 50 k-points, spin-polarised, light settings): 18 s on 16 vCPUs (AMD EPYC).", "r²SCAN single point with exchange couplings (24 atoms, 108 k-points, spin-polarised): 16 min on 16 vCPUs (AMD EPYC).", "UppASD, classical Heisenberg Monte Carlo temperature scan with the model's ground state (4 spins and 264 couplings per cell, supercells of some thousands of spins): 27 s on 16 vCPUs (Intel Xeon).", "Together these used 4.4 vCPU-hours."]}}